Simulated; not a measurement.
{"property": "XPS core-level shifts at a defect", "host": "4H-SiC", "formula": "SiC", "space_group": "P6_3mc", "defect": "Se on a site of C", "symbol": "Se_C(+2)", "charge": 2, "series": ["Core-level shifts of the host's atoms around a guest on a site of C in 4H-SiC"], "method": "Every value is calculated by DFT, and not measured, in the plane-wave PAW program VASP 6.6.1. The cell has 160 sites, on a lattice from r²SCAN in our DFT code, with one mean-value k-point, a cutoff of 410 eV and the PAW files C, Se_GW and Si_GW. The start is the lowest state of this charge in an earlier search of many sites, shapes and spins, in r²SCAN and HSE06. Its relaxation is in the meta-GGA r²SCAN, as a closed shell. That state's bonds, charges and core levels are used to choose at most three atoms, within 5.5 Å of the defect. On that structure, r²SCAN, the screened hybrid HSE06 and the GGA PBEsol give each one's binding energy as the difference of two total energies (ΔSCF), without and with a whole core hole. Its electron leaves the cell, the valence electrons relax, and the atoms and the other core electrons are held. The hole has no spin, and there is no spin–orbit coupling. Such an energy holds a constant of the PAW file, so only its shift is given, from a reference in the same supercell. Our own code aligns each cell with the perfect one by its far atoms' core levels, and takes out the potential of a charged defect's images, as Kumagai and Oba's point charges (Phys. Rev. B 89, 195205) in the crystal's calculated static permittivity. Bader charges are from critic2, with the smooth valence density summed in the whole density's basins, so they can differ from all-electron ones. The warm-ups start from neutral atoms' density, which in a charged cell draws a harmless warning from VASP's mixer (BRMIX).", "definitions": "A positive shift is to a higher binding energy. It's that between two peaks of one sample, with one Fermi level, in the limit of few defects. A defect that moves the Fermi level also moves all the peaks together, which isn't counted. A charged defect's own potential is counted, with no screening by free carriers or by a nearby defect of the other sign. The initial-state part is from the Kohn–Sham core level in the ground state, and the screening part is the rest, which is negative where the electrons screen the hole better than at the reference. The final state is the one that an SCF with a closed shell reached, and there are no satellites, widths or intensities. Few atoms lie beside a dilute defect, so a shift doesn't show that its peak could be seen. A small v is a vacancy.", "lab_check": "This method missed its lab check, whose mark was a mean miss of 25%. On 36 shifts of a host's atom with one or two known bonds changed, r²SCAN's mean miss was 0.63 eV, or 56% of the measured shifts' mean size (59% in HSE06 and 52% in PBEsol). Of the 34 that were measured at 0.3 eV or more, it gave 33 the right sign and 1 almost no shift, but it gave the smaller shift of Si–H in silicon the wrong sign. All are lines of O, C, Si, Ge or As, so no metal's line was checked, and none was measured at a lone defect in a bulk crystal. They are of the same bond at a surface, at an interface or in a film, where its strain, screening and charge differ. Our shift was too large in 13 of the 14 where our defect was charged (mostly O–H), and too small in 15 of the 22 where it was neutral. On 6 shifts between two forms of a guest, mostly in heavily doped or implanted samples, r²SCAN's mean miss was 2.55 eV (89%), with every sign right. Most of that miss is from two shifts in SiO₂ between forms of opposite charge, which it made about 2.5 times too large.", "known_error": "In our tests in r²SCAN, a cell about twice as large moved 35 shifts at 16 charged defects by a mean 0.02 eV (1.5% of their mean size) and at most 0.08, and 12 shifts at 6 neutral ones by a mean 0.04 eV (6%) and at most 0.15, at a deep defect in silicon. A cutoff of 600 eV with harder PAW files for the light elements moved 20 shifts by a mean 0.01 eV (0.7%). Like atoms' core levels in the perfect cells differ by up to 0.04 eV, and mostly by under 0.01, so a shift of under 0.1 eV means little. Searching 47 defects again, with three times the random moves, found a state that was over 0.1 eV lower at 5 of their 154 stable charges (3%), all in oxides.", "notes": ["Se's own line isn't given, as this defect is the reference for Se's other forms in this crystal.", "In our tests on a few gas molecules, the frozen core of this PAW file for Si made Si 2p shifts about 10% larger than all-electron ΔSCF's in PySCF with bonds to F or Cl, and about 20% with bonds to O."], "lines": [{"line": "Si 2p", "atom": "Si5", "which": "the Si whose bonds the defect changes most, or one of several such, which is on or near a site of its own, 2.3 Å from the nearest part of the defect", "neighbours_in_r²SCAN": "3 C at 1.83 Å and 1 Se at 2.26 Å", "Bader_charge_in_r²SCAN_e": 2.71, "against": "the line of Si on the same kind of site in the perfect crystal", "shift_eV": {"r²SCAN": 1.34, "HSE06": 1.38, "PBEsol": 1.27}, "shift_from_the_mean_line_of_all_its_sites_eV": {"r²SCAN": 1.32, "HSE06": 1.36, "PBEsol": 1.25}, "agreement_between_methods": "The three methods agree on the sign. They span 0.11 eV, or 8% of their mean size.", "parts_in_r²SCAN_eV": {"initial_state": 1.37, "screening": -0.03}, "alignment_and_images_included_in_r²SCAN_eV": 0.73, "reference_sites_in_r²SCAN": [{"is_this_atom's": true, "share": 0.5, "neighbours": "4 C at 1.88 to 1.89 Å", "Bader_charge_e": 2.74, "shift_from_the_mean_eV": -0.02}, {"share": 0.5, "neighbours": "4 C at 1.89 to 1.90 Å", "Bader_charge_e": 2.73, "shift_from_the_mean_eV": 0.02}]}, {"line": "C 1s", "atom": "C15", "which": "of the C at and around the defect, the one with the largest initial-state shift, which is on or near a site of its own, 3.2 Å from the nearest part of the defect", "neighbours_in_r²SCAN": "4 Si at 1.84 to 1.90 Å", "Bader_charge_in_r²SCAN_e": -2.72, "against": "the line of C on the same kind of site in the perfect crystal", "shift_eV": {"r²SCAN": 0.91, "HSE06": 0.92, "PBEsol": 0.88}, "shift_from_the_mean_line_of_all_its_sites_eV": {"r²SCAN": 0.89, "HSE06": 0.89, "PBEsol": 0.86}, "agreement_between_methods": "The three methods agree on the sign. They span 0.04 eV, or 4% of their mean size.", "parts_in_r²SCAN_eV": {"initial_state": 0.94, "screening": -0.03}, "alignment_and_images_included_in_r²SCAN_eV": 0.71, "reference_sites_in_r²SCAN": [{"is_this_atom's": true, "share": 0.5, "neighbours": "4 Si at 1.88 to 1.90 Å", "Bader_charge_e": -2.73, "shift_from_the_mean_eV": -0.03}, {"share": 0.5, "neighbours": "4 Si at 1.89 Å", "Bader_charge_e": -2.73, "shift_from_the_mean_eV": 0.03}]}], "structure_in_r²SCAN": {"shape": "One Se lies on a 4-fold site of C, with 4 Si at 2.24 to 2.26 Å. The site of C that holds Se is of kind 2 of 2, which has 4 Si at 1.89 Å in the perfect crystal.", "largest_force_eV_per_Å": 0.01, "triplet_above_the_closed_shell_at_this_structure_and_k_point_eV": 2.81, "nearest_and_most_shifted_atoms": {"columns": "atom, x, y and z (Å from the defect's middle), Bader charge (e), and initial-state shift (eV; C 1s and Si 2p) from its own site in the perfect crystal, or for one of the defect's own atoms from its reference", "rows": ["Se1 0.000 0.000 0.000 -1.46 –", "Si2 0.004 2.099 0.796 +2.69 +1.29", "Si3 1.820 -1.045 0.797 +2.69 +1.29", "Si4 -1.820 -1.051 0.794 +2.69 +1.29", "Si5 0.001 0.001 -2.265 +2.71 +1.37", "C6 -1.572 0.907 -2.512 -2.73 +0.90", "C7 0.002 -1.816 -2.512 -2.73 +0.90", "C8 1.576 0.909 -2.510 -2.73 +0.91", "C9 -1.562 2.704 0.049 -2.73 +0.91", "C10 1.562 -2.703 0.050 -2.73 +0.90", "C11 -1.563 -2.710 0.048 -2.73 +0.92", "C12 -3.129 0.001 0.047 -2.73 +0.92", "C13 1.569 2.710 0.051 -2.73 +0.92", "C14 3.132 0.004 0.053 -2.73 +0.92", "C15 -1.565 -0.903 2.615 -2.72 +0.94", "C16 0.002 1.809 2.616 -2.72 +0.93", "C17 1.568 -0.901 2.617 -2.72 +0.93", "Si18 0.002 0.001 3.201 +2.73 +1.00"]}, "primitive_cell_Å": ["3.0779 0.0000 0.0000", "-1.5390 2.6655 0.0000", "0.0000 0.0000 10.0772"], "supercell_matrix": [[0, 4, 0], [2, -1, -1], [-5, -2, 0]], "nearest_image_Å": 12.3}, "run_times": ["r²SCAN relaxation in VASP, with core levels and a triplet's single point (160 atoms): 376 s on 16 vCPUs (AMD EPYC).", "r²SCAN relaxation of the perfect cell in VASP, with core levels and Bader charges (160 atoms): 369 s on 16 vCPUs (AMD EPYC).", "r²SCAN single point in VASP, and its Bader charges in critic2, 2 runs (160 atoms): 174 to 228 s each on 16 vCPUs (AMD EPYC, Intel Xeon).", "r²SCAN single points without a core hole and with each, in VASP, from a semilocal warm-up, 3 runs (160 atoms): 379 to 752 s each on 16 vCPUs (AMD EPYC).", "HSE06 single point without a core hole, in VASP, from a semilocal warm-up, 2 runs (160 atoms): 549 to 651 s each on 16 vCPUs (AMD EPYC, Intel Xeon).", "HSE06 single point with a core hole, in VASP, from a semilocal warm-up, 6 runs (160 atoms): 397 to 755 s each on 16 vCPUs (AMD EPYC).", "PBEsol single points without a core hole and with each, in VASP, from a semilocal warm-up, 3 runs (160 atoms): 191 to 249 s each on 16 vCPUs (AMD EPYC).", "PBEsol single point without a core hole, in VASP, from a semilocal warm-up (160 atoms): 72 s on 16 vCPUs (AMD EPYC)."]}